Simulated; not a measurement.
{"formula": "CaLaPtCu", "space_group": "Amm2", "property": "electric field gradients and quadrupole couplings", "method": {"name": "r²SCAN", "program": "dft", "known_error": "These runs use's own PAW data, which differ from the ground state's."}, "notes": ["The gradients are for atoms at rest. Vzz is the tensor's principal value of largest size. A coupling is the size of eQVzz/h, for the isotope's tabulated quadrupole moment Q (Stone, IAEA, INDC(NDS)-0833, 2021).", "Spin–orbit coupling is left out, which can move the gradients at and beside Pt. In our tests it moved some heavy elements' by next to nothing, and Bi's in Bi₂Se₃ by over half.", "We haven't compared a gradient at Pt with measurement, so the known error doesn't cover it."], "caution": "Some of these results are doubtful; see the notes after them.", "structure": {"cell": {"a": 4.319, "b": 4.079, "c": 11.018}, "sites": [["Ca", "2a", 0, 0, 0], ["La", "2b", 0.5, 0, 0.2771], ["Pt", "2a", 0, 0, 0.715], ["Cu", "2b", 0.5, 0, 0.5708]], "relaxed_in": "r²SCAN", "starting_structure": "a calculated one from the Alexandria database"}, "values": {"sites": {"Ca": {"Vzz_1e21_V_per_m2": -0.61, "asymmetry": 0.59, "isotope": "43Ca", "quadrupole_coupling_size_MHz": 0.6, "highest_NQR_line_MHz": 0.124}, "La": {"Vzz_1e21_V_per_m2": 6.29, "asymmetry": 0.96, "isotope": "139La", "quadrupole_coupling_size_MHz": 31.4, "highest_NQR_line_MHz": 6.06}, "Pt": {"Vzz_1e21_V_per_m2": 23.7, "asymmetry": 0.62, "Vzz_axis": "along b"}, "Cu": {"Vzz_1e21_V_per_m2": -3.71, "asymmetry": 0.37, "isotope": "63Cu", "quadrupole_coupling_size_MHz": 19.7, "highest_NQR_line_MHz": 10.1}}}, "ground_state": {"method": "r²SCAN", "program": "dft", "energy_above_hull_meV_per_atom": 18, "magnetic_order": "none"}, "notes_on_the_results": {"notes": ["By Löwdin's projections in the DFT code, Pt's d orbitals hold 9.10 electrons, and dxy + dx²−y² − (dxz + dyz)/2 − dz² is 0.00, with z along the axis of Vzz. These counts move charge from anions to cations, so they compare only between sites with like neighbours, and to about 0.03 electron. A positive imbalance makes Vzz more positive, but uneven p orbitals, which aren't counted, often outweigh it.", "The gradient at Pt is what is left of large parts that cancel.", "At Ca, La and Cu, a coarser mesh of k-points may change the gradient by up to a quarter, or by 0.04 × 10²¹ V/m² where it is small.", "Where the asymmetry is near 1, Vzz's sign and axis say little."]}, "run_times": {"this_property": ["r²SCAN single point with electric field gradients (4 atoms, 10,200 k-points): 26 s on 16 vCPUs (AMD EPYC).", "r²SCAN single point with electric field gradients on a coarser k-mesh as a check (4 atoms, 4,200 k-points): 3.6 min on 4 vCPUs (Intel Xeon).", "r²SCAN single point (4 atoms, 2,160 k-points): 50 s on 4 vCPUs (AMD EPYC).", "Together these used 25 vCPU-minutes."]}}